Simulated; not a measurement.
{"formula": "La4Bi2S9", "space_group": "Pnma", "property": "surface energy and band edges", "of": {"face": "(0 0 1)", "termination": "S, with Bi at 0.32 Å beneath it as cut"}, "method": {"name": "r²SCAN+rVV10 on a slab, with HSE06 for the band edges that are marked so", "program": "dft", "known_error": "In our tests on ten faces, ionisation energies were on average 0.4 eV off in HSE06 and 0.8 in r²SCAN, and up to 1.1 and 1.7 too low (MgO), and seven faces' affinities 0.3 and 0.4 eV off on average, and up to 0.9 and 1.2; the surface energy is untested."}, "notes": ["The cut breaks 8.7 La–S (3.02 to 3.11 Å) and 7.0 Bi–S (2.72 to 3.03 Å) bonds per nm², for the two new faces together.", "The slab is bare and stoichiometric. A learned potential (PET-OMat) chose its cut and starting positions, from which r²SCAN+rVV10 relaxed it, with its middle held. A reconstruction may have been missed."], "caution": "The crystal's structure or ground state is in some doubt; see the notes after the results.", "structure": {"cell": {"a": 28.467, "b": 4.025, "c": 12.907}, "sites": [["La", "4c", 0.0509, 0.25, 0.2444], ["La", "4c", 0.1866, 0.25, 0.1124], ["La", "4c", 0.3075, 0.25, 0.9319], ["La", "4c", 0.3206, 0.25, 0.2674], ["Bi", "4c", 0.0606, 0.25, 0.5742], ["Bi", "4c", 0.4344, 0.25, 0.4445], ["S", "4c", 0.1341, 0.25, 0.9013], ["S", "4c", 0.1453, 0.25, 0.322], ["S", "4c", 0.1574, 0.25, 0.598], ["S", "4c", 0.2558, 0.25, 0.7358], ["S", "4c", 0.2687, 0.25, 0.469], ["S", "4c", 0.3881, 0.25, 0.6286], ["S", "4c", 0.4396, 0.25, 0.2115], ["S", "4c", 0.4602, 0.25, 0.9049], ["S", "4c", 0.4987, 0.25, 0.6119]], "relaxed_in": "r²SCAN+rVV10", "starting_structure": "a calculated one from the Materials Project", "slab": {"atoms": 120, "thickness_A": 25.8, "surface_cell": {"a": 4.03, "b": 28.47, "gamma": 90.0}}}, "values": {"surface_energy_J_per_m2": 0.8, "ionisation_energy_eV": 5.03, "electron_affinity_eV": 3.77, "ionisation_energy_hse06_eV": 5.29, "electron_affinity_hse06_eV": 3.59, "gap_at_face_eV": 1.26, "tensile_surface_stress_averaged_over_directions_N_per_m": -0.4, "outer_atoms_move_out_from_slab_middle_A": {"S": -0.14}}, "ground_state": {"method": "r²SCAN+rVV10", "program": "dft", "energy_above_hull_meV_per_atom": 13, "magnetic_order": "none"}, "notes_on_the_results": {"notes": ["The values leave out spin–orbit coupling, which takes the crystal's gap from 1.26 to 1.23 eV, and can move both band edges.", "The remaining notes are on the crystal's structure and ground state.", "Spin–orbit coupling narrows the gap in r²SCAN+rVV10 little, if at all. In our tests on such compounds of Pb, Bi or Po, that gap was typically 20 to 30% narrower than HSE06's, which may itself be too wide."]}, "run_times": {"this_property": ["The learned potential PET-OMat, first guess at the structure, which DFT may not use (60 atoms): 9 s on 4 vCPUs (Intel Xeon).", "The learned potential PET-OMat, screening and relaxations of candidate slabs, 4 runs: from 2.2 min (at most 128 atoms, 1 face) to 18 min (at most 128 atoms, 8 faces) on 16 vCPUs (AMD EPYC), summing to 34 min.", "r²SCAN+rVV10 relaxation in a fixed cell, 6 runs (cell with vacuum): from 56 s (60 atoms, 8 k-points, 6 steps) to 5.2 min (180 atoms, 4 k-points, 7 steps) on 16 vCPUs, summing to 15 min.", "r²SCAN+rVV10 single point, 13 runs: from 14 s (60 atoms, 3 k-points, cell with vacuum) to 3.8 min (180 atoms, 7 k-points, cell with vacuum) on 16 vCPUs, summing to 12 min.", "r²SCAN+rVV10 single point with band energies, 5 runs: from 16 s (60 atoms, 10 k-points, bands at 1 k-point) to 8.0 min (180 atoms, 7 k-points, bands at 15 k-points, cell with vacuum) on 16 vCPUs (AMD EPYC), summing to 15 min.", "HSE06 single point (60 atoms, 6 k-points): 83 s on 32 vCPUs (AMD EPYC).", "HSE06 single point, 3 runs (cell with vacuum): from 61 s (60 atoms, 3 k-points) to 15 min (120 atoms, 4 k-points) on 16 vCPUs (AMD EPYC), summing to 19 min.", "Together these used 26 vCPU-hours.", "These runs were for 3 cuts of its faces together."]}}